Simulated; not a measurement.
{"formula": "Ca8Al3", "space_group": "P-1", "property": "surface energy and work function", "of": {"face": "(0 1 0)", "termination": "half a plane of Ca2Al, with Ca at 0.79 Å beneath it as cut"}, "method": {"name": "r²SCAN on a slab", "program": "dft", "known_error": "In our r²SCAN tests on four faces of Fe and Ni, work functions were 0.25 to 1.0 eV too low, and Fe's mean surface energy matched measurement; other magnets' are untested."}, "notes": ["The slab was started in the crystal's magnetic order, and no other was tried at the face.", "The surface stress is rough: in our test on one face of a metal, it went from 0.8 to 1.9 N/m with the mesh and the thickness.", "The cut leaves half of one plane on each side, and a face that ends in a whole plane can have very different values.", "The cut breaks 14.6 Ca–Ca (3.53 to 3.77 Å) and 11.2 Ca–Al (3.17 to 3.60 Å) bonds per nm², for the two new faces together.", "The slab is bare and stoichiometric. A learned potential (PET-OMat) chose its cut and starting positions, from which r²SCAN relaxed it, with its middle held. A reconstruction may have been missed, and no other thickness was tried."], "caution": "The crystal's structure or ground state is in some doubt; see the notes after the results.", "structure": {"cell": {"a": 9.463, "b": 9.54, "c": 9.608, "alpha": 99.04, "beta": 100.94, "gamma": 119.75}, "sites": [["Ca", "2i", 0.033, 0.702, 0.1494], ["Ca", "2i", 0.0439, 0.7102, 0.7969], ["Ca", "2i", 0.1677, 0.122, 0.3901], ["Ca", "2i", 0.2018, 0.4974, 0.6107], ["Ca", "2i", 0.2742, 0.152, 0.8004], ["Ca", "2i", 0.3793, 0.4006, 0.149], ["Ca", "2i", 0.4206, 0.7687, 0.3937], ["Ca", "2i", 0.4622, 0.0612, 0.1707], ["Al", "1a", 0, 0, 0], ["Al", "1h", 0.5, 0.5, 0.5], ["Al", "2i", 0.1762, 0.8403, 0.5262], ["Al", "2i", 0.3267, 0.6623, 0.9998]], "relaxed_in": "r²SCAN", "starting_structure": "a calculated one from the Materials Project", "slab": {"atoms": 88, "thickness_A": 15.8, "surface_cell": {"a": 9.46, "b": 19.22, "gamma": 79.1}}}, "values": {"surface_energy_J_per_m2": 0.75, "work_function_eV": 2.98, "tensile_surface_stress_averaged_over_directions_N_per_m": 0.6, "outer_atoms_move_out_from_slab_middle_A": {"Ca": {"least": -0.1, "greatest": 0.0}, "Al": -0.3}}, "ground_state": {"method": "r²SCAN", "program": "dft", "energy_above_hull_meV_per_atom": 0, "magnetic_order": "ferromagnetic", "kind_of_order_is_decided_in_this_method": false}, "notes_on_the_results": {"notes": ["Another cut of this face gives 0.69 J/m², as the mean of its two sides.", "Another cut of this face gives 0.72 J/m², as the mean of its two sides.", "The remaining notes are on the crystal's structure and ground state.", "The magnetic order is undecided, since a rougher run with opposed spins, which are slight within the atomic spheres, ended near or below parallel spins and wasn't followed up. DFT often gives a metal weak moments that the real one lacks, so this one's may not be real."]}, "run_times": {"this_property": ["The learned potential PET-OMat, first guess at the structure, which DFT may not use (22 atoms): 7 s on 4 vCPUs (Intel Xeon).", "The learned potential PET-OMat, screening and relaxations of candidate slabs, 3 runs (at most 96 atoms): from 88 s (1 face) to 7.4 min (13 faces) on 16 vCPUs (AMD EPYC), summing to 11 min.", "r²SCAN relaxation in a fixed cell, 7 runs (spin-polarised, cell with vacuum): from 7.8 min (44 atoms, 16 k-points, 5 steps) to 24 min (88 atoms, 8 k-points, 6 steps) on 16 vCPUs (Intel Xeon), summing to 95 min.", "r²SCAN relaxation in a fixed cell (88 atoms, 8 k-points, spin-polarised, cell with vacuum, 6 steps): 19 min on 32 vCPUs (Intel Xeon).", "r²SCAN single point, 13 runs (spin-polarised): from 4.0 min (44 atoms, 162 k-points) to 35 min (88 atoms, 18 k-points, cell with vacuum) on 16 vCPUs, summing to 3.0 h.", "Together these used 87 vCPU-hours.", "These runs were for 8 cuts of its faces together."]}}